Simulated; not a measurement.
{"formula": "Na2UF6", "space_group": "Immm", "property": "effective masses", "method": {"name": "r²SCAN+U without spin–orbit coupling or phonons, as the bare bands' conductivity masses, averaged over each edge's carriers at 300 K", "program": "The DFT code and BoltzTraP2 26.3.1"}, "notes": ["A carrier's mass is the harmonic mean over directions.", "The distance to the next band is the least at one k-point, among the states within 0.1 eV of the edge.", "The masses are averaged over magnetic domains.", "The moments are held in their order, which a real crystal may have lost at 300 K. Another order, even of nearly the same energy, can halve or double a heavy mass.", "Values are capped at 50 mₑ. A heavier mass is only rough, and the interpolation's noise can make it far too light.", "These masses can depend strongly on the U, and with the same U two codes differed by a quarter in one of our tests. Real carriers in such a crystal may hop as small polarons, which are left out.", "In reality an actinide's 5f bands are much changed by spin–orbit coupling and by correlation, which are left out, so the figures for any edge that is made of them are only a rough guide.", "The remaining notes are on the crystal's structure and ground state.", "A real form can lie above another if it is made at high pressure or temperature. DFT can also misrank two forms, as r²SCAN puts rutile above anatase, and hcp Co above bcc.", "The ground state's moments on uranium are the spins alone, without the orbital moments that spin–orbit coupling brings. The real moments on uranium, and their order, may be quite different, or they may vanish.", "In our tests on UO₂, CeO₂ and CeF₃, the gap in r²SCAN+U was about 1 to 3 eV too narrow (against the measured gaps in Chen and Kaltsoyannis, J. Phys. Chem. C 126, 11426, 2022; Lukens et al., Chemical Science, 2023; and Itoh et al., Journal of Luminescence, 2009).", "With spin–orbit coupling a gap in r²SCAN+U is usually too narrow, so it needn't be nearer the real one than the gap without.", "r²SCAN+U can choose the wrong magnetic order, or give one to a crystal that really has none."], "caution": "Some of these results are doubtful; see the notes after them.", "structure": {"cell": {"a": 4.044, "b": 5.514, "c": 11.193}, "sites": [["Na", "4i", 0, 0, 0.3302], ["U", "2a", 0, 0, 0], ["F", "4h", 0, 0.2709, 0.5], ["F", "8l", 0, 0.2468, 0.1552]], "relaxed_in": "r²SCAN+U (U = 1 eV on uranium)", "starting_structure": "a calculated one from the Materials Project"}, "values": {"electron_mass_mₑ": "over 50", "electron_masses_by_direction_mₑ": {"along c": "over 50", "along b": "over 50", "along a": "over 50"}, "electron_density_of_states_mass_mₑ": 37, "effective_density_of_conduction_states_at_300_K_per_cm3": 5.7e+21, "distance_to_the_next_conduction_band_of_its_spin_eV": 0.05, "hole_mass_mₑ": "over 50", "hole_masses_by_direction_mₑ": {"along c": "over 50", "along b": "over 50", "along a": "over 50"}, "hole_density_of_states_mass_mₑ": 39, "effective_density_of_valence_states_at_300_K_per_cm3": 6e+21, "distance_to_the_next_valence_band_of_its_spin_eV": 0.19}, "ground_state": {"method": "r²SCAN+U", "program": "dft", "energy_above_hull_meV_per_atom": 12, "magnetic_order": "antiferromagnetic"}, "notes_on_the_results": {"notes": ["Electrons: 500 mₑ along c, 1400 along b and 2100 along a, with a harmonic mean of 930. Their density-of-states mass, with all bands and valleys, is 37.1 mₑ. At the edge's own wavevector, the next band of its spin lies 0.07 eV higher. Among the states within 0.1 eV of the edge, that vertical distance falls to about 0.05 eV.", "Holes: 600 mₑ along c, 1400 along b and 2600 along a, with a harmonic mean of 1100. Their density-of-states mass, with all bands and valleys, is 38.5 mₑ. At the edge's own wavevector, the next band of its spin lies 0.24 eV lower. Among the states within 0.1 eV of the edge, that vertical distance falls to about 0.19 eV.", "The gap of these bands, 2.08 eV, is well under HSE06's, 3.63, so their edges may be other states than the real ones, or have other shapes.", "The magnetic cell is twice as large as the crystal's primitive cell. That folds the bands, so the next band can be the same one, brought from another wavevector.", "The remaining notes are on the crystal's structure and ground state.", "The crystal lies 12 meV per atom above another structure of this formula, a measured one (COD 1001038) in space group P3."], "on_the_method": {"known_error": "We have no test on magnets or on bands as narrow as its electrons' and holes', whose masses depend strongly on the functional and the U, and whose real carriers often hop as small polarons."}}, "run_times": {"this_property": ["r²SCAN+U single point with band energies, 4 runs (18 atoms, 216 k-points, spin-polarised): from 27 s (bands at 36 k-points) to 60 s (bands at 320 k-points) on 16 vCPUs (AMD EPYC), summing to 2.9 min.", "BoltzTraP2, band interpolation and Boltzmann transport (18 atoms, 8 bands, 67 irreducible k-points): 6 s on 4 vCPUs (AMD EPYC).", "Together these used 47 vCPU-minutes."]}}